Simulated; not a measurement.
{"formula": "Sn4GeTe5", "space_group": "I4", "property": "Mössbauer parameters", "of": {"nucleus": "119Sn"}, "method": {"name": "r²SCAN+rVV10", "program": "dft", "known_error": "In our tests its isomer shifts missed 27 measured ones by 0.12 mm/s on average, and its splittings were typically a quarter off, and too large for tin(II)."}, "notes": ["The parameters are for atoms at rest. Velocities are for the γ ray of 23.87 keV. The splitting has the sign of eQVzz, for the excited level's tabulated quadrupole moment Q of −132 mb (Stone, IAEA, INDC(NDS)-0833, 2021).", "The isomer shift is against CaSnO₃ or SnO₂, from the density at the nucleus by a straight line that is fitted to the measured shifts of 27 sites. How well it ranks similar crystals hasn't been tested.", "Spin–orbit coupling is left out, which can move the gradients at and beside Sn and Te. In our tests it moved some heavy elements' by next to nothing, and Bi's in Bi₂Se₃ by over half.", "The remaining notes are on the crystal's structure and ground state.", "The ground state's two gaps alone don't show whether spin–orbit coupling has inverted the bands.", "With spin–orbit coupling a gap in r²SCAN+rVV10 is usually too narrow, unless the bands are inverted, so it needn't be nearer the real one than the gap without."], "caution": "The crystal's structure or ground state is in some doubt; see the notes after the results.", "values": {"sites": {"Sn": {"isomer_shift_mm_per_s": 3.46, "quadrupole_splitting_mm_per_s": 0.12, "Vzz_1e21_V_per_m2": -1.4, "asymmetry": 0.55, "Vzz_axis": "towards a neighbouring Te"}}}, "structure": {"cell": {"a": 9.896, "c": 6.312}, "sites": [["Sn", "8c", 0.0972, 0.3013, 0], ["Ge", "2a", 0, 0, 0.4776], ["Te", "2a", 0, 0, 0.0379], ["Te", "8c", 0.0982, 0.2906, 0.5213]], "relaxed_in": "r²SCAN+rVV10", "starting_structure": "a calculated one from the Alexandria database"}, "ground_state": {"method": "r²SCAN+rVV10", "program": "dft", "energy_above_hull_meV_per_atom": 15, "magnetic_order": "none"}, "notes_on_the_results": {"notes": ["By Löwdin's projections, Sn's valence shell holds 1.87 s and 1.99 p electrons, of which the p orbital along the axis of Vzz holds 0.67 electrons, and the two across it 0.66 each on average. These counts move charge from anions to cations, so they compare only between sites with like neighbours, and to about 0.03 electron. In our tests an imbalance of under 0.2 electron followed the gradient poorly. In a few test crystals an s electron was worth about +3.6 mm/s of shift, and a p electron −0.4.", "The remaining notes are on the crystal's structure and ground state.", "In r²SCAN+rVV10, a gap as narrow as this crystal's is often half the real one, or less."]}, "run_times": {"this_property": ["r²SCAN+rVV10 single point with electric field gradients (10 atoms, 160 k-points): 36 s on 4 vCPUs (AMD EPYC).", "r²SCAN+rVV10 single point (10 atoms, 160 k-points): 47 s on 4 vCPUs (AMD EPYC).", "Together these used 5.5 vCPU-minutes."]}}